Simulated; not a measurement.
{"formula": "HoPtF7", "space_group": "P2_1/c", "property": "electric field gradients and quadrupole couplings", "method": {"name": "r²SCAN", "program": "our DFT code", "known_error": "In our tests on 74 crystals, 83 quadrupole couplings of various elements lay typically 10% from the measured ones, and within 25% four times in five, though small ones can be far off."}, "notes": ["The gradients are for atoms at rest. Vzz is the tensor's principal value of largest size. A site's number counts its element's sites in the structure's order.", "Spin–orbit coupling is left out, which can move the gradients at and beside Pt. In our tests it moved some heavy elements' by next to nothing, and Bi's in Bi₂Se₃ by over half.", "The remaining notes are on the crystal's structure and ground state.", "Ho is calculated as trivalent, with its 4f electrons held in the core, so their moment and levels are left out. Its PAW file is pslibrary's, regenerated with an added f projector that was set by agreement with VASP.", "The gap in r²SCAN is usually too narrow, but the 4f levels that are left out, above all Pr's and Tb's, can really lie inside a wide gap, and make the real one narrower still.", "With spin–orbit coupling a gap in r²SCAN is usually too narrow, so it needn't be nearer the real one than the gap without.", "The ground state's values with spin–orbit coupling are our DFT code's without it, plus the changes that VASP finds in r²SCAN, since our DFT code can't add it with our PAW files that hold 4f electrons in the core."], "caution": "The crystal's structure or ground state is in some doubt; see the notes after the results.", "values": {"sites": {"Ho": {"Vzz_1e21_V_per_m2": null}, "Pt": {"Vzz_1e21_V_per_m2": null}, "F1": {"Vzz_1e21_V_per_m2": 22.7, "asymmetry": 0.13, "Vzz_axis": "towards a neighbouring Pt"}, "F2": {"Vzz_1e21_V_per_m2": 5.28, "asymmetry": 0.5, "Vzz_axis": "at 16° to its shortest bond (to Ho)"}, "F3": {"Vzz_1e21_V_per_m2": 21.6, "asymmetry": 0.03, "Vzz_axis": "towards a neighbouring Pt"}, "F4": {"Vzz_1e21_V_per_m2": 21.6, "asymmetry": 0.06, "Vzz_axis": "towards a neighbouring Pt"}, "F5": {"Vzz_1e21_V_per_m2": 22.6, "asymmetry": 0.1, "Vzz_axis": "towards a neighbouring Pt"}, "F6": {"Vzz_1e21_V_per_m2": 23.3, "asymmetry": 0.09, "Vzz_axis": "towards a neighbouring Pt"}, "F7": {"Vzz_1e21_V_per_m2": 22.8, "asymmetry": 0.04, "Vzz_axis": "towards a neighbouring Pt"}}}, "structure": {"cell": {"a": 8.734, "b": 5.421, "c": 11.801, "beta": 117.66}, "sites": [["Ho", "4e", 0.1863, 0.239, 0.2641], ["Pt", "4e", 0.2716, 0.742, 0.0424], ["F", "4e", 0.0218, 0.746, 0.949], ["F", "4e", 0.0337, 0.5933, 0.7316], ["F", "4e", 0.2551, 0.5537, 0.1759], ["F", "4e", 0.2749, 0.0629, 0.4572], ["F", "4e", 0.276, 0.0385, 0.1354], ["F", "4e", 0.294, 0.5634, 0.4132], ["F", "4e", 0.4787, 0.2257, 0.3601]], "relaxed_in": "r²SCAN", "starting_structure": "a calculated one from the Materials Project"}, "ground_state": {"method": "r²SCAN", "program": "our DFT code", "energy_above_hull_meV_per_atom": 0, "magnetic_order_without_4f_moments": "none"}, "notes_on_the_results": {"notes": ["In 10²¹ V/m², Vzz comes out as −10.8 (asymmetry 0.16) at Ho. That isn't given as a value, since the 4f electrons are frozen as a round shell, which leaves out their own gradient.", "In 10²¹ V/m², Vzz comes out as −1.76 (asymmetry 0.75) at Pt. That isn't given as a value, since it's what is left of large parts that cancel, on which our codes have disagreed.", "By Löwdin's projections, F1's p orbital along the axis of Vzz holds 1.64 electrons, and the two across it 1.96 each on average; F6's p orbital along the axis of Vzz holds 1.64 electrons, and the two across it 1.96 each on average; F7's p orbital along the axis of Vzz holds 1.65 electrons, and the two across it 1.96 each on average. These counts move charge from anions to cations, so they compare only between sites with like neighbours, and to about 0.03 electron. In our tests such counts followed large changes of a gradient, but not always those of about 10%.", "The remaining notes are on the crystal's structure and ground state.", "The ground state's band edges weren't searched for again with spin–orbit coupling, so its gap with that may be too wide."]}, "run_times": {"this_property": ["Our DFT code, r²SCAN single point with electric field gradients (36 atoms, 96 k-points): 26 s on 16 vCPUs (AMD EPYC).", "Our DFT code, r²SCAN single point (36 atoms, 96 k-points): 32 s on 16 vCPUs (AMD EPYC).", "Together these used 15 vCPU-minutes."]}}